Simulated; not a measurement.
{"formula": "Al2MoO6", "space_group": "P4_2/mnm", "property": "point defect", "of": {"defect": "interstitial Al"}, "method": {"name": "HSE06 supercell at one k-point, with the atoms held where r²SCAN left them after a search in PBEsol, and corrected for its size", "program": "VASP 6.6.1, with our DFT code for the band gap and the permittivities, and pydefect 0.10.1 for the correction"}, "notes": ["Charges from +3 to +1 were calculated, in a supercell of 90 atoms whose images lie 9.7 Å apart. There, at one mean-value k-point, away from Γ, VASP relaxed six defect structures with PBEsol, and then, with r²SCAN, the best at each charge that the defect held. A relaxation stops, often at its first step in the second functional, once it is predicted to gain under 4 meV more in the first or 8 meV in the second, and that gain is counted. One that runs out of steps may have up to 50 meV left. The size correction (after Kumagai and Oba) uses a static permittivity of 25.", "Each charge's spin was chosen at a k-point that splits degenerate levels, and in PBEsol unless another came close there, so a higher one may be the true one. Only its likeliest places were calculated, so a lower one may have been missed. Only the nearest neighbours are listed, so longer bonds may be left out.", "The remaining notes are on the crystal's structure and ground state.", "The gap in r²SCAN is typically 20 to 30% too narrow, by our tests."], "caution": "Some of these results are doubtful; see the notes after them.", "structure": {"cell": {"a": 4.487, "c": 8.572}, "sites": [["Al", "4e", 0, 0, 0.336], ["Mo", "2a", 0, 0, 0], ["O", "4f", 0.305, 0.305, 0], ["O", "8j", 0.3019, 0.3019, 0.3338]], "relaxed_in": "r²SCAN", "starting_structure": "a calculated one from the Alexandria database"}, "values": {"host_band_gap_eV": 2.21, "stable_charges": null, "transition_levels": [{"charges": "+3/+2", "above_valence_band_eV": 1.67, "below_conduction_band_eV": 0.53}, {"charges": "+2/+1", "above_valence_band_eV": null, "below_conduction_band_eV": null}, {"charges": "+1/0", "above_valence_band_eV": null, "below_conduction_band_eV": null}]}, "ground_state": {"method": "r²SCAN", "program": "our DFT code", "energy_above_hull_meV_per_atom": 60, "magnetic_order": "none"}, "notes_on_the_results": {"notes": ["VASP then ran HSE06 on two of the defect's structures and on the perfect cell, with the atoms held. Those are the states that were stable in r²SCAN or might become so, and the hybrid hasn't tested any other charge. The valence-band top is the perfect cell's highest level, moved by r²SCAN's step from its k-point to the true top, and the gap of 2.2 eV is HSE06's by our DFT code.", "As the Fermi level rises through the gap, the defect's charge seems to go from +3 to +2, then +1, then 0. (+3/+2) lies 1.67 eV above the valence-band top and 0.53 eV below the conduction-band bottom. (+2/+1) isn't settled: at a charge of +1, a further electron may well be held like the one before it, but this method can't show by how much. (+1/0) isn't settled: at a charge of +1, a further electron may well be held like the one before it, but this method can't show by how much. It isn't known whether the defect can turn negative.", "Counting from the valence-band top, the study from r²SCAN's energies, in the same gap, has (+3/+2) at 1.49 eV; (+2/+1) not settled; (+1/0) not settled. That study's energy at a charge of +2 isn't plain r²SCAN's, whose self-interaction tends to spread a carrier. The trapped electron's energy is taken from its orbital, as calculated in the same structure without that carrier. Not all of that study's levels are settled.", "At a charge of +3, it has 6 O at 1.75 to 1.94 Å. At a charge of +2, with one unpaired electron and 87% of the atoms' spin on one Mo, it has 6 O at 1.75 to 1.95 Å.", "With self-interaction taken out, the study in r²SCAN traps an electron 0.72 eV from the conduction-band bottom, at a charge of +2. Methods can differ by half an eV or more on such a carrier, even on one structure."], "on_the_method": {"known_error": "This sort of defect wasn't checked systematically, but donors' levels deeper than 0.1 eV were 0.3 eV from measured ones on average, and anion vacancies' 0.5 eV."}}, "run_times": {"this_property": ["Our DFT code, r²SCAN single point (18 atoms, 75 k-points): 9 s on 4 vCPUs (AMD EPYC).", "Our DFT code, HSE06 single point (18 atoms, 108 k-points): 31 s on 16 vCPUs (AMD EPYC).", "Our DFT code, r²SCAN single point with band energies (18 atoms, 128 k-points, bands at 4 k-points): 13 s on 4 vCPUs (Intel Xeon Platinum 8375C).", "Our DFT code, r²SCAN DFPT Γ-point phonons, permittivity and Born charges with their ground state (18 atoms, 128 k-points, further k-points of its own for the field's response): 5 s on one H100 GPU.", "pydefect, finite-size charge corrections, 12 runs: 2 to 4 s each on 4 vCPUs (AMD EPYC), summing to 30 s.", "Its runs, timed or not, include those on the perfect crystal, and the semilocal search for the defect's structures."]}}